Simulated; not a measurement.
{"formula": "UPuN2", "space_group": "R-3m", "property": "band gap", "method": {"name": "HSE06, without phonons or spin–orbit coupling", "program": "dft", "known_error": "In our tests HSE06 left no gap in two magnets that are measured to have one of about 1 eV or more."}, "notes": ["The calculation keeps the crystal's symmetry, so it could miss a gap that needs orbitals or charges to order, or atoms to pair.", "The remaining notes are on the crystal's structure and ground state.", "A partly filled 5f shell has several states in r²SCAN, and a calculation can end in one that is up to 0.1 eV per atom above the lowest, with another gap and another ranking of the magnetic orders. In our tests, r²SCAN's volumes for metals with moments on uranium, plutonium or americium ran from 6% too small to 15% too large. In our tests against measurement, r²SCAN bound U₂N₃ too strongly, by 0.12 to 0.15 eV per atom, though it had UN's formation energy right.", "The ground state's moments on uranium and plutonium are the spins alone, without the orbital moments that spin–orbit coupling brings. The real moments on uranium and plutonium, and their order, may be quite different, and in many such metals they vanish.", "r²SCAN can give a metal moments that are too large, or that the real one lacks, and can choose the wrong order."], "caution": "Some of these results are doubtful; see the notes after them.", "values": {"band_gap_eV": 0.0}, "structure": {"cell": {"a": 3.456, "c": 17.334}, "sites": [["U", "3a", 0, 0, 0], ["Pu", "3b", 0, 0, 0.5], ["N", "6c", 0, 0, 0.2571]], "relaxed_in": "r²SCAN", "starting_structure": "a calculated one from the Materials Project"}, "ground_state": {"method": "r²SCAN", "program": "dft", "energy_above_hull_meV_per_atom": 0, "band_gap_eV": 0.0, "band_gap_with_spin_orbit_eV": 0.0, "magnetic_order": "ferrimagnetic"}, "notes_on_the_results": {"notes": ["Neither spin has a gap at the Fermi level in HSE06.", "HSE06's state is the lower of two that were found with the d or f orbitals filled differently, by 47 meV per atom.", "The remaining notes are on the crystal's structure and ground state.", "DFT can miss strong correlation in the 5f bands of uranium and plutonium, so the real states at the Fermi level may be quite different."]}, "run_times": {"this_property": ["HSE06 single point with band energies, 3 runs (4 atoms, 256 k-points, bands at 6 k-points, spin-polarised): 2.0 to 6.1 min each on 16 vCPUs (Intel Xeon), summing to 12 min.", "PBEsol+U single point, 7 runs (4 atoms, 49 k-points, spin-polarised): 6 to 34 s each on 4 vCPUs (Intel Xeon), summing to 1.9 min.", "PBEsol+U search for the lowest filling of the orbitals (4 atoms, 49 k-points, spin-polarised, light settings): 48 s on 4 vCPUs (Intel Xeon).", "HSE06 single point with band energies, with its SCF unconverged, 2 runs (4 atoms, 256 k-points, bands at 6 k-points, spin-polarised): 41 to 77 s each on 16 vCPUs (Intel Xeon).", "Together these used 3.8 vCPU-hours."]}}